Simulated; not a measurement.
{"title": "H* + H* → H₂(g), at two neighbouring atoms of a step's edge (Si–H and Si–H) on H-covered 4H-SiC(000-1) with bilayer steps", "sort": "recombinative desorption", "process": "epitaxy on 4H-SiC from the vapour, or its doping, pretreatment or contamination", "equation": "H* + H* → H₂(g)", "surface": "H-covered 4H-SiC(000-1) with bilayer steps: the face that ends in C, with a strip of the top bilayer, four zigzag chains wide, that runs along ⟨11-20⟩ and repeats every eight. The slab is two atomic layers thinner between the strips. The site is at the edge that ends in atoms with one dangling bond each. At the other edge, a top atom of Si is bonded to the lower terrace, and one of C bears two H. The terraces are far narrower than an off-axis wafer's, and only one of the polytype's two sorts of bilayer is on top. Each dangling bond bears H. The site is two neighbouring atoms of a step's edge (Si and Si), which each bear H. In the equation, * marks a group on the surface.", "series": [{"series": "recombinative desorption, as the face changes (reaction: H* + H* → H₂(g); crystal: 4H-SiC; cover of the other sites: H)", "what_changes": "the face", "here": "(000-1) with bilayer steps, at two neighbouring atoms of a step's edge (Si–H and Si–H)"}, {"series": "recombinative desorption, as the reaction changes (crystal: 4H-SiC; face: (000-1) with bilayer steps; cover of the other sites: H; site: two neighbouring atoms of a step's edge)", "what_changes": "the reaction", "here": "H* + H* → H₂(g), at two neighbouring atoms of a step's edge (Si–H and Si–H)"}, {"series": "recombinative desorption, as the site changes (reaction: H* + H* → H₂(g); crystal: 4H-SiC; face: (000-1) with bilayer steps; cover of the other sites: H)", "what_changes": "the site", "here": "at two neighbouring atoms of a step's edge (Si–H and Si–H)"}], "method": {"slab": "The slab has 6 atomic layers, and was built at the bulk's r²SCAN+rVV10 lattice constants. Its lowest two layers are held, as is the underside's ending of H. The top's reconstruction and cover were chosen, and weren't tested against others. For this record DFT relaxed all but the 96 held atoms of the slab's 232 (Si₈₀C₈₀H₇₂), in a periodic cell of 12.30 by 21.30 Å at 90° (2.62 nm²) that is 20 Å high.", "dft": "Plane-wave PAW DFT in our DFT code, with a cutoff of 510 eV (around which the plane waves fade out), the single k-point (0.25, 0.25), Gaussian smearing of 0.02 eV and a dipole correction. Each gas is one molecule in a box, at the same cutoff. Structures were converged on r²SCAN+rVV10's own forces, to 0.03 eV/Å unless a doubt says otherwise, by our optimiser, in which a learned potential only chooses the next point. Each energy is then a single point with a search for lower electronic states, magnetic ones included. The values in HSE06-D3(BJ), rev-vdW-DF2, RPBE and ωB97M-V are such single points on r²SCAN+rVV10's structures, and not those methods' own minima or saddles. RPBE has no dispersion term, so can put a state that dispersion binds, as it does a large adsorbed molecule, far too high.", "search": "Paths were searched with the potential PET-MAD (PET-MAD-S 1.6, learned from r²SCAN without spin), with D3(BJ) added. From 1 choice of reacting atoms it relaxed 95 poses with the bonds half made, tried to climb from 1 of them to saddles, and drove the bonds from 10 other starts, and found 11 paths, repeats included. 3 of the lowest paths were then tried in DFT. The record gives one that runs downhill from the gas if there is one, and otherwise the lowest, preferring those without side reactions. Each saddle has a negative curvature in DFT, and was followed down on both sides. A lower path, or another reaction altogether, may exist.", "zero_point_terms": "They are harmonic, from the vibrations of 12 atoms at and around the reacting bonds, with all the others held. Each is for r²SCAN+rVV10's own states, and needn't suit a method whose value is between others.", "warnings": "The optimiser's points go through the program's interface for dynamics, which can warn of a trajectory's energy whenever the search jumps to an unrelated structure. A real change of electronic state at a given structure shows against its single point, and is then listed as a doubt."}, "known_errors": ["This sort of step missed our check against measurements. Against 6 measured barriers to the desorption of H₂ from Si, Ge and diamond, and of HCl and HBr from Ge, with zero-point terms added and the lowest of our mechanisms for each, r²SCAN+rVV10 was off by 0.33 eV on average (15% of their mean size), and too high in 4. On the same structures the error was 0.34 eV (15%) in HSE06-D3(BJ), 0.43 eV (19%) in rev-vdW-DF2, 0.49 eV (21%) in RPBE. Of 8 differences over 0.3 eV between those cases, r²SCAN+rVV10 had the right sign in 8, and was off by 0.63 eV (39%) on average. Most of the references rest on desorption peaks with an assumed prefactor, and are uncertain by about 15%. The largest misses, on diamond, are each for one mechanism. ", "In 94 random steps of this kind, a second search with two to four times the tries found a path more than 0.1 eV lower, or one with no barrier, in 6, where barriers averaged 1.0 eV. Six slower ones hadn't ended, and neither search can find a mechanism that wasn't among its routes.", "On our structures, mostly of non-metals, VASP's single points repeated 133 of r²SCAN+rVV10's barriers to 0.008 eV on average (1% of their mean size), and 159 reaction energies to 0.012 eV (1%). A finer k-mesh moved such values by under 0.01 eV on average (under 1%), and by 0.17 eV at most.", "Energies are electronic ones, extrapolated to no smearing, with no zero-point, thermal or entropy terms and no spin–orbit coupling. They hold for this slab and coverage, and the slab's size wasn't varied for this case."], "doubts": ["Some of these results are doubtful; see the notes after them."], "reacting_bonds": {"site_and_mechanism": "the two groups join and leave", "bonds_to_form": ["H231–H232"], "bonds_to_break": ["Si19–H231", "Si18–H232"]}, "outcome": "One saddle was found on the path.", "values": [{"quantity": "barrier", "definition": "The energy of the saddle less that of the surface before the step.", "eV": {"r²SCAN+rVV10": 3.14, "HSE06-D3(BJ)": 3.29, "rev-vdW-DF2": 2.96, "RPBE": 2.91, "ωB97M-V": 3.66}, "agreement": "The slab's 4 methods with dispersion span 0.70 eV, or 22% of r²SCAN+rVV10's value.", "zero_point_term_to_add_eV": {"r²SCAN+rVV10": -0.14}}, {"quantity": "reverse barrier", "definition": "The energy of the saddle less that of the path's end.", "eV": {"r²SCAN+rVV10": 0.05, "HSE06-D3(BJ)": 0.04, "rev-vdW-DF2": -0.05, "RPBE": 0.1, "ωB97M-V": 0.07}, "agreement": "The slab's 4 methods with dispersion disagree on the sign, and span 0.12 eV.", "zero_point_term_to_add_eV": {"r²SCAN+rVV10": 0.04}}, {"quantity": "largest rise", "definition": "Each method's own largest rise from one state to a later one, between the reactants and the products, among the states that it calculated. In r²SCAN+rVV10 it's from the surface before the step to the saddle.", "eV": {"r²SCAN+rVV10": 3.14, "HSE06-D3(BJ)": 3.32, "rev-vdW-DF2": 3.07, "RPBE": 2.91, "ωB97M-V": 3.66}, "agreement": "The slab's 4 methods with dispersion span 0.59 eV, or 19% of r²SCAN+rVV10's value.", "zero_point_term_to_add_eV": {"r²SCAN+rVV10": -0.14}}, {"quantity": "reaction energy", "definition": "The energy of the products apart less that of the surface before the step. It's negative where the step releases energy. The surface after is the lowest of 2 relaxed forms.", "eV": {"r²SCAN+rVV10": 3.12, "HSE06-D3(BJ)": 3.32, "rev-vdW-DF2": 3.07, "RPBE": 2.79, "ωB97M-V": 3.63}, "agreement": "The slab's 4 methods with dispersion agree on the sign, and span 0.56 eV, or 18% of r²SCAN+rVV10's value. RPBE, without dispersion, has the same sign as r²SCAN+rVV10.", "zero_point_term_to_add_eV": {"r²SCAN+rVV10": -0.21}}, {"quantity": "reaction energy before anything leaves", "definition": "The energy of the path's end less that of the surface before the step.", "eV": {"r²SCAN+rVV10": 3.09, "HSE06-D3(BJ)": 3.25, "rev-vdW-DF2": 3.01, "RPBE": 2.82, "ωB97M-V": 3.59}, "agreement": "The slab's 4 methods with dispersion agree on the sign, and span 0.58 eV, or 19% of r²SCAN+rVV10's value. RPBE, without dispersion, has the same sign as r²SCAN+rVV10.", "zero_point_term_to_add_eV": {"r²SCAN+rVV10": -0.17}}, {"quantity": "desorption energy of what leaves", "definition": "The energy of the products apart less that of the path's end. It includes the surface's relaxation afterwards, and no barrier to it was searched for.", "eV": {"r²SCAN+rVV10": 0.03, "HSE06-D3(BJ)": 0.07, "rev-vdW-DF2": 0.06, "RPBE": -0.03, "ωB97M-V": 0.04}, "agreement": "The slab's 4 methods with dispersion agree on the sign, and span 0.04 eV.", "zero_point_term_to_add_eV": {"r²SCAN+rVV10": -0.04}}], "rate_constants": {"about": "log₁₀ of rates in s⁻¹ over one saddle at one site, by harmonic transition-state theory. Each takes its method's energies, and r²SCAN+rVV10's quantum vibrations of the atoms that the zero-point terms cover, with those under 50 cm⁻¹ raised to that. The spread is that of the methods with dispersion. It isn't the whole error, since tunnelling, other paths, anharmonic motion and the other atoms' entropy are left out. None is given where a barrier is too low for the theory, or from a molecule that the method binds by under 3kT. They haven't been checked against measurements, and aren't rates of growth or etching.", "tables": [{"of": "From the surface before the step over the saddle.", "rates": [{"celsius": 1100, "log10_per_second": {"r²SCAN+rVV10": 3.2, "HSE06-D3(BJ)": 2.7, "rev-vdW-DF2": 3.9, "RPBE": 4.1, "ωB97M-V": 1.3}, "spread_in_decades": 2.6}, {"celsius": 1350, "log10_per_second": {"r²SCAN+rVV10": 5.0, "HSE06-D3(BJ)": 4.6, "rev-vdW-DF2": 5.6, "RPBE": 5.7, "ωB97M-V": 3.4}, "spread_in_decades": 2.2}, {"celsius": 1600, "log10_per_second": {"r²SCAN+rVV10": 6.3, "HSE06-D3(BJ)": 5.9, "rev-vdW-DF2": 6.8, "RPBE": 6.9, "ωB97M-V": 4.9}, "spread_in_decades": 1.9}]}]}, "notes": ["RPBE's values are less sure, since the program warned of the surface after the step (changed order)."], "states": {"about": "All of these are r²SCAN+rVV10's, unless a key names another method. An atom's number is its place in the cell, and a bonded neighbour is any atom within about 1.3 times the sum of the covalent radii, which at a saddle can be a mere contact. Energies count from the surface before the step, with any arriving gas far away. An imaginary wavenumber is from DFT's curvature along a direction that the optimiser's model gave, so its size is a lower limit. Stiff vibrations are the harmonic ones above 1300 cm⁻¹, of the atoms around the reacting bonds alone. Atoms' moments are Hirshfeld's. A slab's gap and edges are those of the whole thin slab at its k-points, surface states and underside included, so they aren't the material's own. Those points omit Γ, so they can overstate even the slab's gap, and serve only to compare states. Where a molecule has no bound empty level, its LUMO is a state of its box. The dipole is the whole cell's, and is positive where its positive end is on top.", "in_order": [{"state": "the surface before the step", "is": "a minimum", "energy_eV": 0.0, "lengths_Å": {"H231–H232": 3.07, "Si19–H231": 1.5, "Si18–H232": 1.5}, "stiff_vibrations_per_cm": [2127, 2137, 3007, 3007, 3008], "bonded_neighbours_Å": {"Si18": "H232 1.50, C2 1.87, C1 1.87, C46 1.88", "Si19": "H231 1.50, C3 1.87, C2 1.87, C47 1.88", "H231": "Si19 1.50", "H232": "Si18 1.50"}, "bader_charges_e": {"Si18": 2.88, "Si19": 2.88, "H231": -0.71, "H232": -0.71}, "gap_eV": {"r²SCAN+rVV10": 3.29, "HSE06-D3(BJ)": 3.9}, "band_edges_from_the_vacuum_eV": {"r²SCAN+rVV10": {"highest_filled": -4.54, "lowest_empty": -1.25}, "HSE06-D3(BJ)": {"highest_filled": -4.94, "lowest_empty": -1.04}}, "dipole_e_Å": 2.49}, {"state": "the path's start", "is": "a minimum", "energy_eV": 0.0, "lengths_Å": {"H231–H232": 3.11, "Si19–H231": 1.5, "Si18–H232": 1.5}}, {"state": "the saddle", "is": "a saddle", "energy_eV": 3.14, "lengths_Å": {"H231–H232": 0.78, "Si19–H231": 2.5, "Si18–H232": 2.47}, "angles_deg": {"Si19–H231–H232": 117, "Si18–H232–H231": 119}, "imaginary_wavenumber_per_cm": 328, "stiff_vibrations_per_cm": [3011, 3015, 3016, 3596], "bonded_neighbours_Å": {"Si18": "C2 1.87, C1 1.87, C46 1.88", "Si19": "C2 1.87, C3 1.87, C47 1.88", "H231": "H232 0.78", "H232": "H231 0.78"}, "bader_charges_e": {"Si18": 2.18, "Si19": 2.18, "H231": -0.05, "H232": -0.05}, "moments_muB": {"cell": 0.0, "Si19": -0.44, "Si18": 0.44}, "gap_eV": {"r²SCAN+rVV10": 1.89, "HSE06-D3(BJ)": 2.28}, "dipole_e_Å": 2.46}, {"state": "the path's end", "is": "a minimum", "energy_eV": 3.09, "lengths_Å": {"H231–H232": 0.75, "Si19–H231": 3.42, "Si18–H232": 3.16}, "stiff_vibrations_per_cm": [3014, 3015, 3018, 4318], "bonded_neighbours_Å": {"Si18": "C1 1.87, C2 1.87, C46 1.88", "Si19": "C3 1.87, C2 1.87, C47 1.88", "H231": "H232 0.75", "H232": "H231 0.75"}, "bader_charges_e": {"Si18": 2.15, "Si19": 2.15, "H231": -0.02, "H232": -0.01}, "moments_muB": {"cell": 0.0, "Si19": -0.55, "Si18": 0.54}, "gap_eV": {"r²SCAN+rVV10": 1.86, "HSE06-D3(BJ)": 2.28}, "dipole_e_Å": 2.47}, {"state": "the surface after the step", "is": "a minimum", "stiff_vibrations_per_cm": [3014, 3014, 3020], "bonded_neighbours_Å": {"Si18": "C1 1.87, C2 1.87, C46 1.88", "Si19": "C3 1.87, C2 1.87, C47 1.88"}, "bader_charges_e": {"Si18": 2.15, "Si19": 2.14}, "moments_muB": {"cell": 2.0, "Si19": 0.6, "Si18": 0.6, "C2": 0.11}, "gap_eV": {"r²SCAN+rVV10": 1.71, "HSE06-D3(BJ)": 2.13}, "band_edges_from_the_vacuum_eV": {"r²SCAN+rVV10": {"highest_filled": -3.65, "lowest_empty": -1.94}, "HSE06-D3(BJ)": {"highest_filled": -3.95, "lowest_empty": -1.81}}, "dipole_e_Å": 2.48}, {"state": "the leaving gas", "is": "a molecule of H₂", "lengths_Å": {"H231–H232": 0.74}, "stiff_vibrations_per_cm": [4432], "bonded_neighbours_Å": {"H231": "H232 0.74", "H232": "H231 0.74"}, "bader_charges_e": {"H231": 0.0, "H232": 0.0}, "homo_lumo_gap_eV": {"r²SCAN+rVV10": 10.91, "HSE06-D3(BJ)": 11.49}}]}, "structures": {"about": "Positions in Å of the reacting groups and the atoms that hold them, with the vacuum along +z. The slab is periodic in its plane, so two bonded atoms may be printed a cell apart. The minima and saddles are r²SCAN+rVV10's.", "the path's start": "C1 1.54 9.74 13.12; C2 4.61 9.73 13.12; C3 7.69 9.74 13.12; Si18 3.07 8.87 12.51; Si19 6.15 8.87 12.51; C46 3.07 8.87 10.63; C47 6.15 8.87 10.63; H231 6.17 7.47 13.04; H232 3.06 7.46 13.04", "the saddle": "C1 1.52 9.74 13.13; C2 4.61 9.71 13.12; C3 7.70 9.74 13.13; Si18 3.06 8.88 12.51; Si19 6.17 8.87 12.51; C46 3.07 8.88 10.63; C47 6.15 8.88 10.63; H231 4.98 7.01 13.67; H232 4.20 7.02 13.66", "the path's end": "C1 1.53 9.73 13.13; C2 4.61 9.70 13.13; C3 7.70 9.73 13.13; Si18 3.06 8.87 12.50; Si19 6.16 8.86 12.50; C46 3.07 8.88 10.62; C47 6.15 8.88 10.62; H231 4.85 6.33 14.39; H232 4.13 6.49 14.28"}, "notes_on_the_results": {"doubts": ["The total spin changes between the path's end and the products apart. The crossing between the spin states wasn't calculated, and may lie higher or slow the step.", "The single point of the surface after the step has a force of 0.09 eV/Å, where the run that made its structure had 0.02.", "The program warned of the electronic state or energy of the surface after the step (changed order)."]}, "run_times": ["relaxations with the learned potential PET-MAD and D3(BJ) (232 atoms): 38 s on 8 vCPUs (Intel Xeon).", "search for the step's paths with the learned potential PET-MAD and D3(BJ) (232 atoms): 1,497 s on 16 vCPUs (Intel Xeon).", "r²SCAN+rVV10 relaxation in our DFT code, with the learned potential PET-MAD choosing the steps, 4 runs (230 to 232 atoms): 95 to 323 s each on 16 vCPUs (AMD EPYC).", "r²SCAN+rVV10 single point in our DFT code, with a search for lower electronic states, 10 runs (230 to 232 atoms): 111 to 705 s each on 16 vCPUs (AMD EPYC, Intel Xeon).", "r²SCAN+rVV10 search for saddles and their ends in our DFT code, with the learned potential PET-MAD choosing the steps, 2 runs (232 atoms): 4,017 to 5,640 s each on 16 vCPUs (AMD EPYC).", "r²SCAN+rVV10 relaxation of a molecule in our DFT code, with the learned potential PET-MAD choosing the steps (2 atoms): 16 s on 8 vCPUs (AMD EPYC).", "r²SCAN+rVV10 single point of a molecule in our DFT code, with a search for lower electronic states (2 atoms): 14 s on 8 vCPUs (AMD EPYC).", "rev-vdW-DF2 single point of a molecule in our DFT code, with a search for lower electronic states (2 atoms): 12 s on 8 vCPUs (AMD EPYC).", "RPBE single point of a molecule in our DFT code, with a search for lower electronic states (2 atoms): 9 s on 8 vCPUs (AMD EPYC).", "HSE06-D3(BJ) single point of a molecule in our DFT code, with a search for lower electronic states (2 atoms): 16 s on 8 vCPUs (AMD EPYC).", "ωB97M-V single point of a molecule in our DFT code, with a search for lower electronic states (2 atoms): 36 s on 8 vCPUs (Intel Xeon).", "rev-vdW-DF2 single point in our DFT code, with a search for lower electronic states (232 atoms): 72 s on 16 vCPUs (AMD EPYC).", "RPBE single point in our DFT code, with a search for lower electronic states (232 atoms): 70 s on 16 vCPUs (AMD EPYC).", "HSE06-D3(BJ) single point in our DFT code, with a search for lower electronic states (232 atoms): 25 s on one H200.", "ωB97M-V single point in our DFT code, with a search for lower electronic states (232 atoms): 75 s on one H200.", "rev-vdW-DF2 single points on 3 structures in our DFT code, with a search for lower electronic states (232 atoms): 733 s on 16 vCPUs (AMD EPYC).", "RPBE single points on 3 structures in our DFT code, with a search for lower electronic states (232 atoms): 541 s on 16 vCPUs (AMD EPYC).", "HSE06-D3(BJ) single points on 3 structures in our DFT code, with a search for lower electronic states (232 atoms): 73 s on one H200.", "ωB97M-V single points on 3 structures in our DFT code, with a search for lower electronic states (232 atoms): 270 s on one H200.", "r²SCAN+rVV10 force constants by finite differences in our DFT code, 4 runs (230 to 232 atoms): 2,199 to 8,912 s each on 16 vCPUs (AMD EPYC, Intel Xeon).", "r²SCAN+rVV10 force constants by finite differences in our DFT code (2 atoms): 30 s on 8 vCPUs (Intel Xeon)."]}